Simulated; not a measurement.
{"title": "HF turning OH into H₂O, with H₂O as the proton's relay, on hydroxylated α-Al₂O₃(0001), with 5.1 terminal OH and 5.1 bridging OH per nm²", "sort": "an anion's removal by an acid", "process": "chemical etching, by neutral molecules or atoms in a vacuum, with no ions, light or solvent", "equation": "*Al + *OH + HF(g) + H₂O(g) → *Al–F + H₂O(g) + H₂O(g)", "notation": "A star marks an atom that is bound to the rest of the solid, a dot a dangling bond, and (g) one molecule or atom in the gas.", "surface": "hydroxylated α-Al₂O₃(0001), with 5.1 terminal OH and 5.1 bridging OH per nm².", "molecules": ["HF, hydrogen fluoride", "H₂O, water"], "series": [{"series": "A molecule parts over two of the surface's atoms (the proton's relay: H₂O; the surface: hydroxylated α-Al₂O₃(0001), with 5.1 terminal OH and 5.1 bridging OH per nm²; the atoms to which its halves are drawn: Al and OH)", "what_changes": "the etchant", "here": "HF"}, {"series": "A molecule parts over two of the surface's atoms (the etchant: HF; the surface: hydroxylated α-Al₂O₃(0001), with 5.1 terminal OH and 5.1 bridging OH per nm²; the atoms to which its halves are drawn: Al and OH)", "what_changes": "the proton's relay", "here": "H₂O"}, {"series": "A molecule parts over two of the surface's atoms (the etchant: HF; the proton's relay: H₂O; the atoms to which its halves are drawn: a cation and OH)", "what_changes": "the surface and its site", "here": "hydroxylated α-Al₂O₃(0001), with 5.1 terminal OH and 5.1 bridging OH per nm²; Al and OH"}], "method": {"slab": "The slab was cut from the bulk crystal, with 4 Al–O₃–Al layers, of which the lowest is held. Water was split on it, at places that were sought with the learned potential PET-MAD and ranked in r²SCAN+rVV10. Its back has the same ending, which is held too. For this record DFT relaxed all but the 56 held atoms of the slab's 182 (Al₅₆H₂₈O₉₈), in a periodic cell of 12.58 by 12.58 Å at 120° (1.37 nm²) that is 27.5 Å high. The cell's sides and the held atoms' places were set beforehand, with our DFT code, another plane-wave PAW code.", "dft": "Plane-wave PAW DFT in VASP 6.6.1, with a cutoff of 500 eV, the Γ point alone, Gaussian smearing of 0.01 eV and a dipole correction. Each gas is one molecule in a box, at the same cutoff. The PAW datasets are VASP's Al, F_GW_new, H_GW and O_GW_new, whose projectors are applied in real space on slabs. Structures were converged on r²SCAN+rVV10's own forces, to 0.03 eV/Å unless a doubt says otherwise, by our optimiser, in which a learned potential only chooses the next point. Each energy is then a single point from a fresh start, with its total moment held at a whole number. Where a closed shell on a slab had orbitals that polarise easily, or a narrow gap, a start with opposed moments was tried too, and a triplet if that won, if the gap was narrow or, in r²SCAN+rVV10, if one atom had filled and empty levels close together. A molecule with a small gap was tried at other total moments. Other methods began from r²SCAN+rVV10's moments, and on a slab kept an open shell's total. The lowest state is given, and that search can miss a lower one. The values in HSE06-D3(BJ), rev-vdW-DF2 and RPBE are such single points on r²SCAN+rVV10's structures, and not those methods' own minima or saddles. RPBE has no dispersion term, so can put a state that dispersion binds, as it does a large adsorbed molecule, far too high. Short launches in RPBE start each run, seed its spins, and print the charges of r²SCAN+rVV10's orbitals, which they then hold still. Their energies and forces, of which VASP can warn, aren't used. HSE06's exact exchange is on VASP's coarser grid (PRECFOCK = Fast), which by an estimate puts about 1% of such cases off by 0.02 to 0.05 eV, or over 10% of a small value.", "search": "Paths were searched with the potential PET-MAD (PET-MAD-S 1.6, learned from r²SCAN without spin), with D3(BJ) added. From 1 choice of reacting atoms it relaxed 230 poses with the bonds half made, tried to climb from 31 of them to saddles, and drove the bonds from 16 other starts, and found 12 paths, repeats included. 6 of the lowest paths were then tried in DFT. The record gives one that runs downhill from the gas if there is one, and otherwise the lowest, preferring those without side reactions. Each saddle has a negative curvature in DFT, and was followed down on both sides. A lower path, or another reaction altogether, may exist. Any barrier between the gas and the path's start wasn't searched for in DFT. Beside those counts, a second search from 40 new starts, with another learned potential, offered DFT two further paths. The path that is given came from it. The lowest product was also sought by a second search, from new starts.", "zero_point_terms": "They are harmonic, from the vibrations of 12 atoms at and around the reacting bonds, with all the others held. DFT's are from central differences of 0.03 Å, which soften the turning of an X–H, so that a free H₂'s or HF's reads up to about 200i cm⁻¹. "}, "known_errors": ["This sort of step hasn't been checked against measurements. Where 17 saddles from the same search were set against experiments, mostly for small molecules on silicon and metals, r²SCAN+rVV10's energy from the gas was off by 0.38 eV on average (70% of their mean size), and too low in 16. These checks, and any counts of repeated searches, are from calculations in our DFT code, another code. The quickest 26 of 28 steps that were searched afresh in both codes had the same sort of outcome, though in one a search found only a part of the path. Their r²SCAN+rVV10 barriers and other energies differed by a mean 0.018 eV (under 2%), and by at most 0.05 eV but for two reaction energies (0.13 and 0.28 eV), whose searches probably found different products. The other 2 weren't compared.", "In a random 44 steps with a whole barrier, a harder search from another seed moved that by a mean 0.04 eV (3%), and lowered no highest saddle by over 0.05 eV, but in two it found only a barrier 0.3 or 0.5 eV (5 or 48%) higher. Of eight with a partial or stray path, it lowered one by 1.05 eV (75% of those barriers' mean). Of 11 with no barrier, it gave a saddle in one. ", "Energies are electronic ones, extrapolated to no smearing, with no zero-point, thermal or entropy terms and no spin–orbit coupling. They hold for this slab and coverage, and the slab's size wasn't varied for this case."], "doubts": ["Some of these results are doubtful; see the notes after them."], "reacting_bonds": {"mechanism_searched": "The molecule's F goes to Al. Its H goes to OH, which leaves as H₂O. The proton goes by way of H₂O, which takes it and gives up one of its own.", "site_and_mechanism": "over two bonded atoms", "bonds_to_form": ["Al155–F183", "O185–H184", "O170–H186"], "bonds_to_break": ["F183–H184", "O185–H186"], "bonds_free_to_break_or_stay": ["O170–Al155"]}, "outcome": "One saddle was found on the path. The step's largest rise is from the path's start to the products apart.", "values": [{"quantity": "barrier, for a later part of the step", "definition": "The energy of the saddle less that of the path's start.", "eV": {"r²SCAN+rVV10": 1.06, "HSE06-D3(BJ)": 0.99, "rev-vdW-DF2": 0.96, "RPBE": 0.82}}, {"quantity": "saddle's energy from the gas, for a later part of the step", "definition": "The energy of the saddle less that of the reactants apart. It's negative where the saddle lies below the gas's level.", "eV": {"r²SCAN+rVV10": -1.69, "HSE06-D3(BJ)": -1.51, "rev-vdW-DF2": -1.58, "RPBE": -0.72}}, {"quantity": "reverse barrier, for a part of the step", "definition": "The energy of the saddle less that of the path's end.", "eV": {"r²SCAN+rVV10": 0.46, "HSE06-D3(BJ)": 0.4, "rev-vdW-DF2": 0.38, "RPBE": 0.36}}, {"quantity": "largest rise", "definition": "Each method's own largest rise from one state to a later one, between the reactants and the products, among the states that it calculated. In r²SCAN+rVV10 it's from the path's start to the products apart.", "eV": {"r²SCAN+rVV10": 2.32, "HSE06-D3(BJ)": 2.1, "rev-vdW-DF2": 2.13, "RPBE": 1.06}}, {"quantity": "adsorption energy", "definition": "The energy of the adsorbed complex less that of the reactants apart. It's negative where the gas binds, before it reacts. Only places near the reacting sites were searched.", "eV": {"r²SCAN+rVV10": -2.02, "HSE06-D3(BJ)": -1.84, "rev-vdW-DF2": -1.86, "RPBE": -0.92}}, {"quantity": "reaction energy", "definition": "The energy of the products apart less that of the reactants apart. It's negative where the step releases energy. The surface after was relaxed from this path's end, and may not be in its lowest form.", "eV": {"r²SCAN+rVV10": -0.43, "HSE06-D3(BJ)": -0.4, "rev-vdW-DF2": -0.4, "RPBE": -0.48}}, {"quantity": "reaction energy to the lowest product found", "definition": "The same equation's energy, to the lowest product of a separate search over sites and conformers, which a learned potential proposed and DFT relaxed. No path to that product was calculated. This case's series take this value. Its route or site: over two bonded atoms. In it Al155 is bonded to F183, O141, O136 and O151; F183 is bonded to Al155.", "eV": {"r²SCAN+rVV10": -0.52, "HSE06-D3(BJ)": -0.49, "rev-vdW-DF2": -0.5, "RPBE": -0.57}, "agreement": "The slab's 3 methods with dispersion agree on the sign, and span 0.03 eV, or 6% of r²SCAN+rVV10's value. RPBE, without dispersion, has the same sign as r²SCAN+rVV10."}, {"quantity": "reaction energy before anything leaves", "definition": "The energy of the path's end less that of the reactants apart.", "eV": {"r²SCAN+rVV10": -2.15, "HSE06-D3(BJ)": -1.91, "rev-vdW-DF2": -1.96, "RPBE": -1.08}}, {"quantity": "desorption energy of what leaves", "definition": "The energy of the products apart less that of the path's end. It includes the surface's relaxation afterwards, and no barrier to it was searched for.", "eV": {"r²SCAN+rVV10": 1.72, "HSE06-D3(BJ)": 1.51, "rev-vdW-DF2": 1.55, "RPBE": 0.6}}], "notes": ["The first search's path had its top at -1.69 eV from the reactants apart in r²SCAN+rVV10, and a saddle at which none of the step's bonds was clearly changing. So the search was repeated from another seed. That gave a path whose saddles and end reach -1.69 eV, and whose reaction energy, with any further reactions, is -0.43 eV. It was less sound or not clearly better, so this record gives the first. The first's reaction energy, with any further reactions, is -0.43 eV.", "No rate is given, since the barrier or the vibrations that were calculated don't support one."], "states": {"about": "All of these are r²SCAN+rVV10's, unless a key names another method. An atom's number is its place in the cell, and a bonded neighbour is any atom within about 1.3 times the sum of the covalent radii, which at a saddle can be a mere contact. Energies count from the surface before the step, with any arriving gas far away. An imaginary wavenumber is from DFT's curvature along a direction that the optimiser's model gave, so its size is roughly a lower limit. Stiff vibrations are the harmonic ones above 1300 cm⁻¹, of the atoms around the reacting bonds alone. A slab's gap and edges are those of the whole thin slab at its k-points, surface states and underside included, so they aren't the material's own. Where a molecule has no bound empty level, its LUMO is a state of its box. The dipole is the whole cell's, and is positive where its positive end is on top. Bader's charges are from VASP's smooth valence density, in basins that critic2 found, and in tests lay up to 0.23 e from those of our DFT code (about 6% of Si's, and 10% of H's). ", "in_order": [{"state": "the surface before the step", "is": "a minimum", "lengths_Å": {"O170–Al155": 1.7}, "stiff_vibrations_per_cm": [3627, 3880], "bonded_neighbours_Å": {"Al155": "O170 1.70, O141 1.74, O136 1.75, O151 1.85", "O170": "H177 0.96, Al155 1.70"}, "bader_charges_e": {"Al155": 2.48, "O170": -1.45}, "gap_eV": {"r²SCAN+rVV10": 5.72, "HSE06-D3(BJ)": 6.73}, "band_edges_from_the_vacuum_eV": {"r²SCAN+rVV10": {"highest_filled": -7.48, "lowest_empty": -1.76}, "HSE06-D3(BJ)": {"highest_filled": -8.36, "lowest_empty": -1.63}}, "dipole_e_Å": -0.02}, {"state": "the first arriving gas", "is": "a molecule of HF", "lengths_Å": {"F183–H184": 0.92}, "stiff_vibrations_per_cm": [4055], "bonded_neighbours_Å": {"F183": "H184 0.92", "H184": "F183 0.92"}, "bader_charges_e": {"F183": -0.77, "H184": 0.77}, "homo_lumo_gap_eV": {"r²SCAN+rVV10": 9.72, "HSE06-D3(BJ)": 10.73}}, {"state": "the second arriving gas", "is": "a molecule of H₂O", "lengths_Å": {"O185–H186": 0.96}, "stiff_vibrations_per_cm": [1629, 3778, 3882], "bonded_neighbours_Å": {"O185": "H186 0.96, H187 0.96", "H186": "O185 0.96"}, "bader_charges_e": {"O185": -1.25, "H186": 0.62}, "homo_lumo_gap_eV": {"r²SCAN+rVV10": 7.19, "HSE06-D3(BJ)": 7.95}}, {"state": "the adsorbed complex", "is": "a minimum off the path, the lowest that was found with the gas whole, which may lie at another site", "energy_eV": -2.02, "lengths_Å": {"O185–H184": 4.67, "F183–H184": 1.01, "O185–H186": 0.98, "H184–O170": 1.41, "O185–H166": 1.55}, "stiff_vibrations_per_cm": [1572, 2366, 3366, 3451, 3624, 3823], "bonded_neighbours_Å": {"H166": "O153 1.04", "O170": "H177 0.96, Al155 1.75", "F183": "H184 1.01", "H184": "F183 1.01", "O185": "H187 0.98, H186 0.98", "H186": "O185 0.98"}, "bader_charges_e": {"H166": 0.67, "O170": -1.43, "F183": -0.81, "H184": 0.74, "O185": -1.33, "H186": 0.68, "sum over the atoms from the gas": -0.05}, "gap_eV": {"r²SCAN+rVV10": 5.7, "HSE06-D3(BJ)": 6.7}, "dipole_e_Å": 0.14}, {"state": "the path's start", "is": "a minimum", "energy_eV": -2.75, "lengths_Å": {"Al155–F183": 4.18, "O185–H184": 1.0, "O170–H186": 1.45, "F183–H184": 1.54, "O185–H186": 1.05, "O170–Al155": 1.76}, "stiff_vibrations_per_cm": [1319, 1638, 1722, 2205, 2486, 3117, 3649, 3817], "bonded_neighbours_Å": {"Al155": "O141 1.72, O136 1.73, O170 1.76, O151 1.82", "O170": "H177 0.96, Al155 1.76", "F183": "Al161 1.76", "H184": "O185 1.00", "O185": "H184 1.00, H187 1.04, H186 1.05", "H186": "O185 1.05"}, "bader_charges_e": {"Al155": 2.48, "O170": -1.42, "F183": -0.85, "H184": 0.73, "O185": -1.36, "H186": 0.69, "sum over the atoms from the gas": -0.09}, "gap_eV": {"r²SCAN+rVV10": 5.23, "HSE06-D3(BJ)": 6.14}, "dipole_e_Å": 0.65, "other_bonds_since_the_reactants": "Al161–F183 and H165–O173 formed, and O150–H165 parted"}, {"state": "the saddle", "is": "a saddle", "energy_eV": -1.69, "lengths_Å": {"Al155–F183": 3.1, "O185–H184": 1.14, "O170–H186": 1.7, "F183–H184": 1.21, "O185–H186": 1.0, "O170–Al155": 1.74}, "angles_deg": {"H184–F183–Al155": 87, "O170–Al155–F183": 69, "F183–H184–O185": 169, "H186–O185–H184": 97, "O185–H186–O170": 151, "Al155–O170–H186": 113}, "stiff_vibrations_per_cm": [1326, 1475, 1638, 1726, 2983, 3165, 3626, 3836], "bonded_neighbours_Å": {"Al155": "O141 1.74, O136 1.74, O170 1.74, O151 1.85", "O170": "H177 0.96, Al155 1.74", "F183": "H184 1.21", "H184": "O185 1.14, F183 1.21", "O185": "H186 1.00, H187 1.01, H184 1.14", "H186": "O185 1.00"}, "bader_charges_e": {"Al155": 2.48, "O170": -1.43, "F183": -0.79, "H184": 0.71, "O185": -1.33, "H186": 0.69}, "gap_eV": {"r²SCAN+rVV10": 5.54, "HSE06-D3(BJ)": 6.53}, "dipole_e_Å": 0.22}, {"state": "the path's end", "is": "a minimum", "energy_eV": -2.15, "lengths_Å": {"Al155–F183": 1.8, "O185–H184": 0.97, "O170–H186": 1.06, "F183–H184": 1.98, "O185–H186": 1.44, "O170–Al155": 1.94}, "stiff_vibrations_per_cm": [1305, 1663, 1683, 2132, 3243, 3636, 3691, 3773], "bonded_neighbours_Å": {"Al155": "O136 1.75, O141 1.77, O170 1.94, O151 1.95, F183 1.80", "O170": "H177 0.97, H186 1.06, Al155 1.94", "F183": "Al155 1.80", "H184": "O185 0.97", "O185": "H184 0.97, H187 0.99", "H186": "O170 1.06"}, "bader_charges_e": {"Al155": 2.51, "O170": -1.38, "F183": -0.85, "H184": 0.67, "O185": -1.31, "H186": 0.68}, "gap_eV": {"r²SCAN+rVV10": 5.47, "HSE06-D3(BJ)": 6.43}, "dipole_e_Å": 0.31}, {"state": "the surface after the step", "is": "a minimum", "lengths_Å": {"Al155–F183": 1.65}, "stiff_vibrations_per_cm": [3632], "bonded_neighbours_Å": {"Al155": "F183 1.65, O141 1.73, O136 1.74, O151 1.83", "F183": "Al155 1.65"}, "bader_charges_e": {"Al155": 2.49, "F183": -0.85}, "gap_eV": {"r²SCAN+rVV10": 5.73, "HSE06-D3(BJ)": 6.75}, "band_edges_from_the_vacuum_eV": {"r²SCAN+rVV10": {"highest_filled": -7.73, "lowest_empty": -2.0}, "HSE06-D3(BJ)": {"highest_filled": -8.61, "lowest_empty": -1.87}}, "dipole_e_Å": -0.21}, {"state": "the first leaving gas", "is": "a molecule of H₂O", "lengths_Å": {"O170–H186": 0.96}, "stiff_vibrations_per_cm": [1636, 3784, 3887], "bonded_neighbours_Å": {"O170": "H186 0.96, H177 0.96", "H186": "O170 0.96"}, "bader_charges_e": {"O170": -1.23, "H186": 0.61}, "homo_lumo_gap_eV": {"r²SCAN+rVV10": 7.2, "HSE06-D3(BJ)": 7.96}}, {"state": "the second leaving gas", "is": "a molecule of H₂O", "lengths_Å": {"O185–H184": 0.96}, "stiff_vibrations_per_cm": [1636, 3780, 3883], "bonded_neighbours_Å": {"H184": "O185 0.96", "O185": "H187 0.96, H184 0.96"}, "bader_charges_e": {"H184": 0.62, "O185": -1.24}, "homo_lumo_gap_eV": {"r²SCAN+rVV10": 7.2, "HSE06-D3(BJ)": 7.96}}]}, "structures": {"about": "Positions in Å of the reacting groups and the atoms that hold them, with the vacuum along +z. The minima and saddles are r²SCAN+rVV10's. The slab is periodic in its plane, so two bonded atoms may be printed a cell apart.", "the path's start": "O136 8.78 5.76 15.39; O141 10.59 3.54 15.42; O151 7.78 3.08 15.58; Al155 9.13 4.20 16.05; Al161 12.78 7.36 16.27; O170 9.12 4.42 17.80; H177 9.52 3.76 18.37; F183 11.93 6.81 17.71; H184 10.54 6.85 18.38; O185 9.60 6.71 18.69; H186 9.31 5.76 18.33; H187 9.01 7.50 18.33", "the saddle": "O136 8.77 5.74 15.42; O141 10.58 3.54 15.45; O151 7.76 3.07 15.50; Al155 9.10 4.18 16.11; Al161 12.76 7.34 16.08; O170 8.64 4.11 17.79; H177 9.12 3.55 18.40; F183 10.99 5.91 17.86; H184 10.00 6.29 18.43; O185 8.97 6.47 18.88; H186 8.53 5.65 18.52; H187 8.57 7.31 18.49", "the path's end": "O136 8.75 5.75 15.40; O141 10.54 3.51 15.39; O151 7.82 3.09 15.51; Al155 9.19 4.27 16.25; Al161 12.70 7.28 16.09; O170 8.01 4.16 17.79; H177 8.19 3.48 18.45; F183 10.32 5.03 17.43; H184 9.46 6.24 18.73; O185 8.51 6.31 18.94; H186 8.11 5.09 18.29; H187 8.25 7.19 18.57"}, "notes_on_the_results": {"doubts": ["At the path's start F183–H184 parted already. No saddle was located for that, and one may lie higher.", "By the path's start, O150–H165 parted too. The equation doesn't show that, and the energies include it.", "At the saddle none of the step's own bonds is clearly forming or breaking: each is either well beyond a bond's length or little changed by the unstable mode, in which F183 moves most. So it's either a very loose saddle or that of another motion on the way, such as a group's turning. Values that rest on it are this path's, and a better path may lie lower."]}, "run_times": ["search for the step's paths with the learned potential PET-MAD and D3(BJ), 2 runs (187 atoms): 6,695 to 13,548 s each on 16 vCPUs (AMD EPYC).", "starts for a second search with the learned potential PET-MAD and D3(BJ), 2 runs (187 atoms): 395 to 616 s each on 8 vCPUs (AMD EPYC, Intel Xeon).", "searches for saddles and their ends with a learned potential, and not DFT, 2 runs (187 atoms): 144 to 239 s each on one shared H100.", "single points on a second search's paths with the learned potential PET-MAD and D3(BJ), 2 runs (187 atoms): 212 to 340 s each on 4 vCPUs (AMD EPYC).", "r²SCAN+rVV10 relaxation in VASP, with the learned potential PET-MAD choosing the steps, 13 runs (181 to 187 atoms): 472 to 2,569 s each on 32 vCPUs (AMD EPYC, Intel Xeon).", "r²SCAN+rVV10 single point in VASP, after a rough start in RPBE, 19 runs (181 to 187 atoms): 327 to 631 s each on 32 vCPUs (AMD EPYC, Intel Xeon).", "r²SCAN+rVV10 relaxation of a molecule in VASP, with the learned potential PET-MAD choosing the steps, 6 runs (2 to 3 atoms): 79 to 140 s each on 8 vCPUs (AMD EPYC, Intel Xeon).", "r²SCAN+rVV10 single point of a molecule in VASP, after a rough start in RPBE, 6 runs (2 to 3 atoms): 77 to 103 s each on 8 vCPUs (AMD EPYC, Intel Xeon).", "r²SCAN+rVV10 search for saddles and their ends in VASP, with the learned potential PET-MAD choosing the steps, 2 runs (187 atoms): 15,619 to 37,461 s each on 32 vCPUs (Intel Xeon).", "search for the lowest product with the learned potential PET-MAD and D3(BJ), 2 runs (184 to 187 atoms): 321 to 435 s each on 16 vCPUs (AMD EPYC, Intel Xeon).", "first guesses at the step's saddles with the learned potential PET-MAD and D3(BJ) (184 atoms): 706 s on 16 vCPUs (AMD EPYC).", "relaxations with a learned potential, and not DFT (181 atoms): 17 s on one shared H100.", "checks of the proposed structures with the learned potential PET-MAD and D3(BJ) (184 atoms): 43 s on 8 vCPUs (AMD EPYC).", "relaxations with the learned potential PET-MAD and D3(BJ) (181 atoms): 48 s on 8 vCPUs (AMD EPYC).", "rev-vdW-DF2 single point in VASP, after a rough start in RPBE, 11 runs (181 to 187 atoms): 267 to 518 s each on 16 vCPUs (AMD EPYC, Intel Xeon).", "RPBE single point in VASP, after a rough start in RPBE, 11 runs (181 to 187 atoms): 250 to 440 s each on 16 vCPUs (AMD EPYC, Intel Xeon).", "HSE06-D3(BJ) single point in VASP, after a rough start in RPBE, 11 runs (181 to 187 atoms): 865 to 1,658 s each on 32 vCPUs (AMD EPYC, Intel Xeon).", "rev-vdW-DF2 single point of a molecule in VASP, after a rough start in RPBE, 6 runs (2 to 3 atoms): 32 to 38 s each on 8 vCPUs (AMD EPYC, Intel Xeon).", "RPBE single point of a molecule in VASP, after a rough start in RPBE, 6 runs (2 to 3 atoms): 14 to 20 s each on 8 vCPUs (AMD EPYC, Intel Xeon).", "HSE06-D3(BJ) single point of a molecule in VASP, after a rough start in RPBE, 6 runs (2 to 3 atoms): 24 to 30 s each on 8 vCPUs (AMD EPYC, Intel Xeon).", "r²SCAN+rVV10 force constants by finite differences in VASP, 10 runs (181 to 187 atoms): 4,202 to 15,863 s each on 32 vCPUs (AMD EPYC, Intel Xeon).", "r²SCAN+rVV10 force constants by finite differences in VASP, 6 runs (2 to 3 atoms): 263 to 425 s each on 8 vCPUs (AMD EPYC, Intel Xeon)."]}